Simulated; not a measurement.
{"material": "amorphous Si₇₀Ca₂₄Ba₆ oxynitride with 68% N", "nominal_atomic_percent": {"Ba": 2.64, "Ca": 10.58, "N": 38.03, "O": 17.89, "Si": 30.86}, "how_its_cells_were_made": "The learned potential PET-MAD-S 1.6 cooled 6 melts of about 100 atoms (starting temperature 3600 to 4100 K) at 80 to 90 K/ps, with its pressure corrected to DFT's, to 45% of their starting temperature, and then to 300 K in a few ps. VASP, in r²SCAN+rVV10 without spin, then relaxed each glass's atoms and volume at 0 K. Springs kept the hot anions from pairing. So fast a quench leaves more disorder than a real glass has, and the composition may really crystallise or unmix.", "cell": "Number 5 of 6. One cell's values scatter about the glass's.", "atoms_in_the_cell": {"Ba": 2, "Ca": 11, "N": 38, "O": 18, "Si": 31}, "structure": {"method": "A learned potential's quench, last relaxed in r²SCAN+rVV10 by our DFT code.", "cubic_cell_side_angstrom": 10.869, "positions_angstrom": {"Ba": [[10.3, 8.62, 9.54], [6.08, 4.93, 1.72]], "Ca": [[3.74, 4.48, 5.1], [7.24, 2.55, 9.64], [9.77, 4.89, 10.85], [2.74, 1.55, 4.44], [2.7, 3.63, 0.9], [4.93, 7.55, 6.38], [4.61, 0.64, 7.16], [3.77, 0.86, 10.37], [10.83, 7.19, 2.41], [0.47, 4.1, 3.27], [8.04, 9.42, 5.93]], "N": [[1.12, 5.45, 9.49], [6.87, 5.7, 7.74], [3.78, 8.7, 10.48], [0.22, 2.78, 10.12], [1.61, 1.44, 6.62], [1.27, 10.56, 3.57], [7.11, 2.56, 1.62], [6.32, 8.81, 4.53], [3.06, 7.84, 7.82], [1.18, 9.58, 6.47], [3.39, 5.93, 0.28], [0.68, 6.78, 6.72], [8.38, 10.02, 1.6], [8.73, 7.07, 5.97], [2.89, 3.15, 9.34], [5.83, 6.99, 9.83], [5.94, 0.55, 3.03], [4.86, 4.0, 7.07], [1.25, 7.86, 0.36], [0.61, 3.99, 7.54], [7.9, 2.17, 4.35], [9.65, 1.49, 2.71], [0.23, 0.25, 0.73], [7.38, 9.12, 10.41], [9.59, 6.12, 8.52], [10.06, 2.65, 5.45], [8.89, 0.9, 10.6], [2.74, 10.42, 1.5], [7.54, 4.57, 5.39], [7.58, 2.86, 7.26], [2.84, 10.6, 8.53], [9.73, 10.7, 5.13], [0.03, 8.26, 4.43], [5.33, 9.34, 8.23], [3.84, 10.26, 4.44], [10.08, 5.68, 4.33], [2.91, 8.19, 2.58], [4.91, 6.51, 3.84]], "O": [[6.16, 0.4, 5.46], [2.87, 7.48, 5.23], [5.34, 4.33, 9.66], [7.55, 6.52, 3.53], [6.15, 0.53, 0.25], [1.75, 2.07, 2.31], [5.02, 2.68, 4.46], [9.01, 7.34, 0.96], [0.87, 5.29, 1.2], [6.46, 7.96, 1.87], [9.13, 4.13, 2.27], [7.73, 8.14, 8.06], [2.46, 5.53, 3.42], [0.16, 0.27, 8.76], [4.49, 2.28, 1.23], [7.61, 4.85, 10.34], [5.15, 1.93, 8.85], [1.73, 3.47, 5.05]], "Si": [[10.46, 6.97, 5.38], [1.46, 0.08, 7.58], [1.29, 3.66, 9.11], [8.44, 5.85, 4.72], [6.23, 7.5, 3.49], [0.78, 2.87, 6.25], [9.54, 0.38, 1.42], [9.5, 1.29, 4.45], [1.67, 6.22, 0.08], [10.64, 1.18, 10.11], [8.42, 3.12, 5.82], [7.85, 8.42, 1.11], [3.25, 6.9, 3.66], [3.64, 9.14, 8.71], [6.48, 5.46, 9.38], [5.49, 10.23, 4.22], [2.59, 8.75, 0.92], [6.24, 1.65, 4.34], [4.4, 3.39, 8.61], [1.38, 0.52, 1.98], [6.47, 8.49, 9.11], [4.26, 7.09, 10.42], [5.84, 1.49, 1.62], [8.33, 6.63, 7.56], [6.56, 4.22, 6.85], [7.62, 10.66, 0.14], [0.31, 9.83, 4.92], [0.26, 5.65, 7.97], [8.43, 2.74, 2.58], [1.93, 7.96, 6.58], [2.81, 9.78, 3.22]]}}, "density": {"method": "The volume that VASP's r²SCAN+rVV10 gave after the learned potential's quench.", "known_error": "It was 4% from the measured density (root mean square) in 45 oxide glasses and dense films.", "g_per_cm3": 3.11}, "thermal_conductivity": {"method": "Calculated by the harmonic theory of Allen and Feldman, in r²SCAN+rVV10 without spin, by our plane-wave PAW DFT code. That relaxed the cell's atoms again at its volume, to 0.003 eV/Å, and found its force constants by perturbation theory, at 500 eV and Γ. They were interpolated to 4×4×4 wavevectors, with the long-ranged forces of the Born charges. A mode's diffusivity sums its couplings to the others by the heat flux, and we gave that sum's delta function a Gaussian's standard deviation of 1.5 meV, which is four spacings of the lower half of the modes. The modes have Bose–Einstein statistics, and the structure is frozen at every temperature. Anharmonicity, the long free paths of sound waves, any electrons' heat and a film's interfaces are left out.", "known_error": "It usually reads low, and it failed its check on films. For about 55 bulk oxide glasses at room temperature, it gave a median 0.8 of the measured value, and 0.65 to 1.1 for eight in ten. About a quarter of those were measured as diffusivities, which we multiplied by our own heat capacities. For 19 oxide and nitride films the median was 0.8 too, but that range was 0.5 to 1.6, and it predicted the changes between one laboratory's films no better than assuming none. In–Zn and In–Ga–Zn oxides read 0.45 to 0.75, and no oxide of Hf or Zr could be checked. Other temperatures are nearly unchecked, and the cold values can be much lower still, as Si₃N₄'s was at 100 K.", "at_300_k_w_per_m_k": 0.981, "along_x_y_and_z_at_300_k_w_per_m_k": [1.07, 0.957, 0.916], "by_temperature_w_per_m_k": {"100 K": 0.427, "150 K": 0.64, "200 K": 0.791, "250 K": 0.9, "300 K": 0.981, "400 K": 1.09, "500 K": 1.15, "600 K": 1.2}}, "dielectric_response": {"method": "Perturbation theory in r²SCAN+rVV10 by our DFT code, on a shifted 2×2×2 mesh, with the ions' part from the harmonic modes at Γ. One soft mode can dominate that part in a cell.", "known_error": "These weren't themselves checked against measurements. In 356 oxide cells both constants were a median 2% above those of a method in VASP, whose static constant erred by about 25% against measured oxides. That one was 1.6 to 1.8 times too high for five of nine films with much La or Zr, and only 0.4 to 0.6 of the four highest measured constants, those of Nb₂O₅, SrTa₂O₆, LaLuO₃ and a bismuth borate.", "electronic_dielectric_constant": 3.61, "static_dielectric_constant": 10.3, "mean_born_charges_e": {"Ba": 2.73, "Ca": 2.45, "N": -2.37, "O": -2.05, "Si": 3.04}}, "run_times": ["r²SCAN+rVV10 relaxation, perturbation theory with a field and Allen–Feldman sums in our DFT code (100 atoms): 437 s on 16 vCPUs (AMD EPYC)."]}